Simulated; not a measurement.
{"formula": "Na3HgF7", "space_group": "Cm", "property": "effective masses", "method": {"name": "r²SCAN without spin–orbit coupling or phonons, as the bare bands' conductivity masses, averaged over each edge's carriers at 300 K", "program": "The DFT code and BoltzTraP2 26.3.1", "known_error": "Our tests don't cover masses that fail their checks, or that are from a gap under 0.1 eV."}, "notes": ["Carrier masses, by BoltzTraP2 on the DFT code's bands in r²SCAN without spin–orbit coupling, whose gap is 0.08 eV. They are averaged over the carriers in all of a band edge's valleys at 300 K, with one relaxation time. Below, k is in the reciprocal axes of the conventional cell. The figures in these notes are only a guide, and aren't given as values.", "Values are capped at 50 mₑ. A heavier mass is only rough, and the interpolation's noise can make it far too light.", "The remaining notes are on the crystal's structure and ground state.", "The ground state's two gaps alone don't show whether spin–orbit coupling has inverted the bands.", "r²SCAN can choose the wrong magnetic order, or give one to a crystal that really has none."], "caution": "Some of these results are doubtful; see the notes after them.", "values": {"electron_mass_mₑ": null, "hole_mass_mₑ": null}, "structure": {"cell": {"a": 7.869, "b": 7.5, "c": 6.287, "beta": 124}, "sites": [["Na", "2a", 0, 0, 0], ["Na", "4b", -0.0019, 0.2649, 0.4594], ["Hg", "2a", 0.5261, 0, 0.98], ["F", "2a", -0.0666, 0, 0.2939], ["F", "2a", 0.3447, 0, 0.1327], ["F", "2a", 0.6502, 0, 0.7533], ["F", "4b", 0.1429, 0.2749, 0.221], ["F", "4b", 0.365, 0.2127, 0.724]], "relaxed_in": "r²SCAN", "starting_structure": "a calculated one from the Alexandria database"}, "ground_state": {"method": "r²SCAN", "program": "dft", "energy_above_hull_meV_per_atom": 42, "magnetic_order": "ferromagnetic", "kind_of_order_is_decided_in_this_method": false}, "notes_on_the_results": {"notes": ["Electrons, whose edge lies at the zone-boundary point k = (1, 0, −0.5): 2.83 mₑ along a, 3.21 along b and 4.74 normal to the ab plane, with a harmonic mean of 3.43. Their density-of-states mass, that of one band with both spins which would hold as many carriers as all their valleys do, is 1.91 mₑ. At the edge's own wavevector, the next band of its spin lies 0.30 eV higher. Among the states within 0.1 eV of the edge, that vertical distance falls to about 0.21 eV. The other spin's edge lies about 4.58 eV higher.", "Holes, whose edge lies at Γ: 3.29 mₑ along a, 3.39 along b and 240 normal to the ab plane, with a harmonic mean of 4.98. Their density-of-states mass, that of one band with both spins which would hold as many carriers as all their valleys do, is 4.31 mₑ. At the edge's own wavevector, the next band of its spin lies 0.26 eV lower. Among the states within 0.1 eV of the edge, that vertical distance falls to about 0.19 eV. The other spin's edge lies about 0.35 eV lower.", "With a gap under 0.1 eV the masses are unsure, since a slight error in the levels could close it, or change a light mass greatly.", "The remaining notes are on the crystal's structure and ground state.", "The crystal's relaxation moved far from the starting structure.", "The magnetic order is undecided, since the lowest states are too close to rank with confidence.", "In r²SCAN, a gap as narrow as this crystal's is often half the real one, or less."]}, "run_times": {"this_property": ["r²SCAN single point with band energies, 4 runs (11 atoms, 600 k-points, spin-polarised): from 32 s (bands at 109 k-points) to 73 s (bands at 320 k-points) on 16 vCPUs (Intel Xeon), summing to 3.7 min.", "BoltzTraP2, band interpolation and Boltzmann transport (11 atoms, 7 bands, 364 irreducible k-points): 6 s on 4 vCPUs (AMD EPYC).", "Together these used 60 vCPU-minutes."]}}